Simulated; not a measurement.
{"formula": "C3H5ClN4O4", "space_group": "P2_1/c", "property": "orbital make-up of the electronic states", "method": {"name": "r²SCAN+rVV10, with Löwdin's projections of the states", "program": "our DFT code", "known_error": "In our tests on 61 crystals, our DFT code and VASP agreed within 0.05 eV on a centre and 1 point on a share nine times in ten, but another choice of orbitals often changes a share by 10 to 60% of itself, and typically moves a centre by 0.1 eV, or by 0.3 for an early metal's d and 0.7 for a metal's p."}, "notes": ["Our DFT code projects the states on free atoms' orbitals, made orthogonal by Löwdin's method, and our own script averages over energy, so counts and shares are approximate.", "A shell's centre is the mean energy of the middle 80% of its filled states, over all its element's atoms, and its marks are the means around their 10% and 90% points. Its count includes its share of the bonds, so a formally empty shell has one too.", "What a shell has below the lowest energy that is counted, as in the 2s bands of N, O and F, is left out, so its count can be short.", "Energies are from the valence-band top, and states are counted down to −12 eV. A shell may have gaps between its marks, so its centre is a mean and needn't be a level. Weight in a distant band can pull a mark far out, and the centre too.", "The shares of the highest filled and the lowest empty state are means over any states that are degenerate with them. Those within 0.3 eV can differ, since a flatter band nearby can outweigh that state.", "The rest of the states lies in shells that aren't named, such as most elements' outer s, or in no orbital, as between the atoms.", "The remaining notes are on the crystal's structure and ground state.", "In a crystal of molecules, the gap in r²SCAN+rVV10 was typically 35 to 45% narrower than by G₀W₀ in our tests."], "values": {"filled_shells": {"C 2p": {"electrons_per_atom": 2.3, "centre_eV": -5.29, "lower_mark_eV": -9.4, "upper_mark_eV": -2.7}, "H 1s": {"electrons_per_atom": 0.6, "centre_eV": -5.58, "lower_mark_eV": -9.8, "upper_mark_eV": -2.4}, "O 2p": {"electrons_per_atom": 4.3, "centre_eV": -4.32, "lower_mark_eV": -9.0, "upper_mark_eV": -1.8}, "N 2p": {"electrons_per_atom": 2.8, "centre_eV": -5.45, "lower_mark_eV": -9.3, "upper_mark_eV": -0.3}, "Cl 3p": {"electrons_per_atom": 4.9, "centre_eV": -3.52, "lower_mark_eV": -7.4, "upper_mark_eV": -1.8}}, "shares_within_0.3_eV_of_the_valence_band_top_percent": {"N 2p": 86, "H 1s": 7, "C 2p": 3, "O 2p": 1, "Cl 3p": 1, "the rest": 2}, "shares_within_0.3_eV_of_the_conduction_band_bottom_percent": {"O 2p": 54, "N 2p": 37, "Cl 3p": 2, "C 2p": 2, "the rest": 5}, "shares_of_the_highest_filled_state_percent": {"N 2p": 87, "H 1s": 6, "C 2p": 3, "O 2p": 1, "the rest": 2}, "shares_of_the_lowest_empty_state_percent": {"O 2p": 53, "N 2p": 36, "Cl 3p": 3, "C 2p": 3, "the rest": 4}}, "structure": {"cell": {"a": 7.94, "b": 9.543, "c": 10.228, "beta": 114.62}, "sites": [["C", "4e", 0.0876, 0.2458, 0.4859], ["C", "4e", 0.1518, 0.6281, 0.4755], ["C", "4e", 0.2677, 0.1637, 0.555], ["H", "4e", 0.0694, 0.2366, 0.1818], ["H", "4e", 0.0965, 0.684, 0.6915], ["H", "4e", 0.1566, 0.5461, 0.5514], ["H", "4e", 0.1653, 0.5794, 0.3843], ["H", "4e", 0.2688, 0.6992, 0.5292], ["O", "4e", 0.1924, 0.5292, 0.8976], ["O", "4e", 0.393, 0.1182, 0.3848], ["O", "4e", 0.4126, 0.1209, 0.0482], ["O", "4e", 0.4159, 0.7204, 0.8051], ["N", "4e", 0.0234, 0.2018, 0.0777], ["N", "4e", 0.0233, 0.2402, 0.8488], ["N", "4e", 0.287, 0.0748, 0.4334], ["N", "4e", 0.4395, 0.2345, 0.1057], ["Cl", "4e", 0.2862, 0.055, 0.6947]], "relaxed_in": "r²SCAN+rVV10", "starting_structure": "a measured one from the Crystallography Open Database"}, "ground_state": {"method": "r²SCAN+rVV10", "program": "our DFT code", "energy_above_hull_meV_per_atom": 629, "magnetic_order": "none"}, "notes_on_the_results": {"notes": ["The remaining notes are on the crystal's structure and ground state.", "Its volume ends 6% smaller than in the measured structure from which it began. The calculation leaves out thermal and zero-point expansion."]}, "run_times": {"this_property": ["Our DFT code, r²SCAN+rVV10 single point with density of states (68 atoms, 36 k-points, 288-point k-mesh for the density of states): 3.7 min on 16 vCPUs (Intel Xeon)."]}}